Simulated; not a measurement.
{"formula": "CuZnF5", "space_group": "P2_1/c", "property": "orbital make-up of the electronic states", "method": {"name": "r²SCAN, with Löwdin's projections of the states", "program": "our DFT code", "known_error": "In our tests on 61 crystals, our DFT code and VASP agreed within 0.05 eV on a centre and 1 point on a share nine times in ten, but another choice of orbitals often changes a share by 10 to 60% of itself, and typically moves a centre by 0.1 eV, or by 0.3 for an early metal's d and 0.7 for a metal's p."}, "notes": ["Our DFT code projects the states on free atoms' orbitals, made orthogonal by Löwdin's method, and our own script averages over energy, so counts and shares are approximate.", "A shell's centre is the mean energy of the middle 80% of its filled states, over all its element's atoms, and its marks are the means around their 10% and 90% points. Its count includes its share of the bonds, so a formally empty shell has one too.", "What a shell has below the lowest energy that is counted, as in the 2s bands of N, O and F, is left out, so its count can be short.", "In our tests against measurement (in arXiv:1505.05245 and arXiv:2007.11150), r²SCAN put the d states of Zn and Cd 1.6 to 3.2 eV too high.", "Energies are from the valence-band top, and states are counted down to −12 eV, or −17 for Zn 3d. A shell may have gaps between its marks, so its centre is a mean and needn't be a level. Weight in a distant band can pull a mark far out, and the centre too.", "The shares of the highest filled and the lowest empty state are means over any states that are degenerate with them. Those within 0.3 eV can differ, since a flatter band nearby can outweigh that state.", "The rest of the states lies in shells that aren't named, such as most elements' outer s, or in no orbital, as between the atoms. Most metals' empty p shells aren't projected on, so their neighbours' counts and shares take in part of that weight.", "The remaining notes are on the crystal's structure and ground state.", "r²SCAN can choose the wrong magnetic order, or give one to a crystal that really has none."], "caution": "The crystal's structure or ground state is in some doubt; see the notes after the results.", "values": {"filled_shells": {"Cu 3d": {"electrons_per_atom": 8.7, "centre_eV": -3.44, "lower_mark_eV": -5.8, "upper_mark_eV": -1.0}, "Zn 3d": {"electrons_per_atom": 9.9, "centre_eV": -3.12, "lower_mark_eV": -4.6, "upper_mark_eV": -1.1}, "F 2p": {"electrons_per_atom": 5.7, "centre_eV": -2.44, "lower_mark_eV": -5.2, "upper_mark_eV": -0.7}}, "shares_within_0.3_eV_of_the_valence_band_top_percent": {"F 2p": 64, "Zn 3d": 18, "Cu 3d": 17, "the rest": 2}, "shares_within_0.3_eV_of_the_conduction_band_bottom_percent": {"Cu 3d": 59, "F 2p": 37, "Zn 3d": 1, "the rest": 3}, "shares_of_the_highest_filled_state_percent": {"F 2p": 62, "Zn 3d": 18, "Cu 3d": 17, "the rest": 2}, "shares_of_the_lowest_empty_state_percent": {"Cu 3d": 62, "F 2p": 33, "Zn 3d": 1, "the rest": 4}}, "structure": {"cell": {"a": 5.01, "b": 9.583, "c": 7.162, "beta": 110.31}, "sites": [["Cu", "4e", 0.089, 0.2446, 0.4035], ["Zn", "4e", 0.4827, 0.0088, 0.7409], ["F", "4e", 0.1327, 0.5873, 0.2008], ["F", "4e", 0.1133, 0.1935, 0.6612], ["F", "4e", 0.2391, 0.6491, 0.6446], ["F", "4e", 0.3327, 0.1044, 0.01], ["F", "4e", 0.4032, 0.1187, 0.4522]], "relaxed_in": "r²SCAN", "starting_structure": "a calculated one from the Materials Project"}, "ground_state": {"method": "r²SCAN", "program": "our DFT code", "energy_above_hull_meV_per_atom": 42, "magnetic_order": "antiferromagnetic"}, "notes_on_the_results": {"notes": ["The remaining notes are on the crystal's structure and ground state.", "Without a U, the gap in r²SCAN of a compound with moments on an open d shell can be several times too narrow."]}, "run_times": {"this_property": ["Our DFT code, r²SCAN single point with density of states (28 atoms, 72 k-points, 648-point k-mesh for the density of states, spin-polarised): 4.5 min on 16 vCPUs (AMD EPYC)."]}}